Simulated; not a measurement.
{"formula": "BaCa2(AsO4)2", "space_group": "R-3", "property": "relaxed structure and formation energy", "method": {"name": "r²SCAN", "program": "dft", "known_error": "On oxides and halides in our tests, it missed measured formation enthalpies by 0.07 eV per atom and volumes by 1% on average. Its competing phases and elements may have used any of our builds. Put on one zero, their energies agreed within 0.13 meV per atom in nine of ten, but about one magnetic run in fifty ended in another state."}, "notes": ["A learned potential took the relaxation's first steps, and DFT finished it. No distortion of lower symmetry was looked for, except any that an order of spins or orbitals brings, so the crystal may be unstable against one.", "The hull is built from a list of measured and predicted phases of these elements, in the same method. Most of those were relaxed by a learned potential and then loosely by DFT, which in a few left the potential's cell as it was.", "A label such as O1 counts that element's sites, in the structure's order.", "The formation energy is relative to bcc Ba, fcc Ca, black As (not its usual form) and O₂ molecules.", "Our list of phases has no other structure of this formula, so none was compared.", "The gap in r²SCAN is typically 20 to 30% too narrow, by our tests."], "values": {"formation_energy_eV_per_atom": -2.487, "energy_above_hull_meV_per_atom": 19, "cohesive_energy_eV_per_atom": 5.15, "band_gap_eV": 4.84, "gap_is_direct": false, "least_direct_gap_eV": 4.97, "density_g_per_cm3": 4.68, "volume_Å3_per_atom": 13.52, "magnetic_order": "none", "dimensions_of_bonding": 3, "is_polar": false, "nearest_neighbours_Å": {"As–O": 1.68, "Ca–O": 2.37, "Ba–O": 2.72}, "neighbours": {"Ba": "12 O (6 at 2.72 and 6 at 3.20 Å)", "Ca": "7 O (3 at 2.37, 1 at 2.50 and 3 at 2.55 Å) [3 more O at 3.26 Å]", "As": "4 O (1 at 1.68 and 3 at 1.70 Å) [AsO₄ tetrahedron]", "O1": "1 As at 1.68 Å, 1 Ca at 2.50 Å and 3 Ba at 3.20 Å", "O2": "1 As at 1.70 Å, 2 Ca at 2.37 and 2.55 Å and 1 Ba at 2.72 Å"}, "shortest_distances_of_other_pairs_Å": {"Ca–Ca": 3.47, "Ba–As": 3.55}, "lowest_mixture_of_other_formulas": [{"formula": "Ca3(AsO4)2", "space_group": "R3", "share_of_atoms": 0.667, "formation_energy_eV_per_atom": -2.496, "structure_is_from": "the Materials Project"}, {"formula": "Ba3(AsO4)2", "space_group": "R-3m", "share_of_atoms": 0.333, "formation_energy_eV_per_atom": -2.524, "structure_is_from": "the Materials Project"}], "energy_above_that_mixture_meV_per_atom": 19}, "structure": {"cell": {"a": 5.529, "c": 19.916}, "sites": [["Ba", "3a", 0, 0, 0], ["Ca", "6c", 0, 0, 0.2009], ["As", "6c", 0, 0, 0.4111], ["O", "6c", 0, 0, 0.3266], ["O", "18f", 0.0118, 0.4243, 0.227]], "relaxed_in": "r²SCAN", "before_relaxation": {"source": "a calculated one, made by putting other elements into a structure from the Materials Project or the Crystallography Open Database and relaxing it with the learned potential PET-OMat", "space_group": "R-3", "cell": {"a": 5.605, "c": 20.343}, "sites": [["Ba", "3a", 0, 0, 0], ["Ca", "6c", 0, 0, 0.2009], ["As", "6c", 0, 0, 0.4114], ["O", "6c", 0, 0, 0.3275], ["O", "18f", 0.0112, 0.4174, 0.2271]]}}, "notes_on_the_results": {"notes": ["Through its 12 O, Ba shares faces with 2 Ca, and edges with 6 Ba, 6 Ca and 6 As. Through its 7 O, Ca shares a face with 1 Ba, edges with 3 Ba and 3 Ca, and corners with 7 As. Through its 4 O, As shares edges with 3 Ba, and corners with 7 Ca.", "No moments survive from a start with parallel spins.", "The band gap is indirect, from the zone-boundary point k = (0, 0, 1.5) to Γ. The least direct gap lies at Γ. Here k is in the reciprocal axes of the conventional cell."]}, "run_times": {"relaxation_and_ground_state": ["The learned potential PET-MAD, first guess at the structure, which DFT may not use (13 atoms): 19 s on 4 vCPUs (AMD EPYC).", "r²SCAN single point, 2 runs (13 atoms): 9 s (245 k-points) and 11 s (4×4×4 k-mesh, spin-polarised) on 4 vCPUs (Intel Xeon 6975P-C).", "r²SCAN relaxation (13 atoms, 4×4×4 k-mesh, 5 steps): 10 s on 4 vCPUs (Intel Xeon 6975P-C).", "r²SCAN single point with band energies, 2 runs (13 atoms, 4×4×4 k-mesh): 12 s (bands at 21 k-points) and 17 s (bands at 69 k-points) on 4 vCPUs (AMD EPYC).", "Together these used 5.2 vCPU-minutes."]}}